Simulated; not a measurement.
{"formula": "Cu2FeV3(PO4)6", "space_group": "P1", "property": "magnetic moments under pressure", "method": {"name": "r²SCAN+U (U = 2.5 eV on Fe and 1 eV on V), from cells of slightly less and more volume with the shape and atoms relaxed, at 0 K", "program": "dft", "known_error": "In our tests of r²SCAN on three strongly magnetic metals, the net moment's fall with pressure was within 12% of the measured one in two of them, but three times too small in YFe₂, and in 29 crystals whose d ln m/d ln V was 1 or more, another meta-GGA found no magnetic order in half, and typically differed by a factor of two in the rest."}, "notes": ["The remaining notes are on the crystal's structure and ground state.", "r²SCAN binds monovalent Cu in oxides too weakly against divalent Cu and the metal, by about 0.1 eV for each Cu atom in our test against measurement. So it makes Cu₂O unstable against CuO and Cu, though the real one is stable.", "r²SCAN+U can choose the wrong magnetic order, or give one to a crystal that really has none.", "With a U, an order of the d orbitals can distort a crystal far more than it really does."], "caution": "Some of these results are doubtful; see the notes after them.", "structure": {"cell": {"a": 8.333, "b": 8.397, "c": 8.508, "alpha": 91.29, "beta": 118.85, "gamma": 119.07}, "sites": [["Cu", "1a", 0, 0, 0], ["Cu", "1a", 0.0015, 0.5015, 0.5009], ["Fe", "1a", 0.7173, 0.6423, 0.358], ["V", "1a", 0.2868, 0.8583, 0.1442], ["V", "1a", 0.2881, 0.3593, 0.6442], ["V", "1a", 0.7203, 0.1455, 0.8601], ["P", "1a", 0.2102, 0.4597, 0.2539], ["P", "1a", 0.2166, 0.9569, 0.4653], ["P", "1a", 0.4934, 0.2469, 0.0376], ["P", "1a", 0.5134, 0.7523, 0.9641], ["P", "1a", 0.793, 0.0472, 0.5387], ["P", "1a", 0.7979, 0.5417, 0.7529], ["O", "1a", 0.0236, 0.2635, 0.0892], ["O", "1a", 0.0431, 0.7625, 0.4551], ["O", "1a", 0.1792, 0.4487, 0.4203], ["O", "1a", 0.1857, 0.9386, 0.2702], ["O", "1a", 0.1905, 0.1207, 0.5006], ["O", "1a", 0.1914, 0.6237, 0.1932], ["O", "1a", 0.3123, 0.0823, 0.0551], ["O", "1a", 0.3346, 0.5852, 0.772], ["O", "1a", 0.3715, 0.3054, 0.8755], ["O", "1a", 0.385, 0.813, 0.0022], ["O", "1a", 0.4275, 0.4908, 0.3123], ["O", "1a", 0.4433, 0.0054, 0.6224], ["O", "1a", 0.5723, 0.5028, 0.6891], ["O", "1a", 0.5727, 0.0088, 0.3765], ["O", "1a", 0.6069, 0.1729, 0.991], ["O", "1a", 0.6394, 0.6987, 0.1232], ["O", "1a", 0.6767, 0.4103, 0.2268], ["O", "1a", 0.6858, 0.916, 0.9379], ["O", "1a", 0.8196, 0.8868, 0.5081], ["O", "1a", 0.821, 0.3847, 0.8259], ["O", "1a", 0.824, 0.0738, 0.7339], ["O", "1a", 0.8288, 0.5463, 0.5892], ["O", "1a", 0.9764, 0.2446, 0.5562], ["O", "1a", 0.976, 0.7382, 0.917]], "relaxed_in": "r²SCAN+U (U = 2.5 eV on Fe and 1 eV on V)", "starting_structure": "a calculated one from the Materials Project"}, "values": {"log_moment_slope_with_log_volume": null, "hydrostatic_bulk_modulus_GPa": null}, "ground_state": {"method": "r²SCAN+U", "program": "dft", "energy_above_hull_meV_per_atom": 28, "magnetic_order": "ferrimagnetic", "kind_of_order_is_decided_in_this_method": false}, "notes_on_the_results": {"notes": ["Under pressure the cell's shape doesn't follow smoothly, so the numbers that follow may be far off, and don't count as results. With 2% less and more volume (steps of 0.02 in ln V), and the shape and atoms relaxed, in the same magnetic order, the pressure changes by +2.87 and −2.60 GPa, which is a bulk modulus of 137 GPa. Each 1% of volume changes a by 0.24%, b by 0.45% and c by 0.25%, and the angles too. The integral of the spin density's size, which is 0.28 μB per atom, changes by +0.36% when squeezed and by −0.34% when stretched, so d ln m/d ln V is −0.17. The net moment doesn't change.", "The remaining notes are on the crystal's structure and ground state.", "The crystal's relaxation began in space group R3 with 36 atoms in the primitive cell, and didn't keep that symmetry.", "The magnetic order is undecided, since the lowest states are too close to rank with confidence.", "The ground state's Fermi level lies about 0.1 eV above a gap of about 0.4 eV, with 1 electron between them for every 36 atoms.", "The crystal comes out as a metal with its U, which suits insulators: a U favours moments, and an order of charges or orbitals that would open a gap can be missed."]}, "run_times": {"this_property": ["r²SCAN+U relaxation in a fixed cell, 5 runs (72 atoms, 108 k-points, spin-polarised): from 9.5 min to 19 min (both of those: 6 steps) on 32 vCPUs, summing to 74 min.", "r²SCAN+U relaxation in a fixed cell, 6 runs (72 atoms, 108 k-points, spin-polarised): from 13 min to 25 min (both of those: 8 steps) on 16 vCPUs, summing to 1.9 h.", "Together these used 71 vCPU-hours."]}}